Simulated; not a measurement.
{"formula": "Ca2ScAg2", "space_group": "P4/mbm", "property": "orbital make-up of the electronic states", "method": {"name": "r²SCAN, with Löwdin's projections of the states", "program": "our DFT code", "known_error": "In our tests on 61 crystals, our DFT code and VASP agreed within 0.05 eV on a centre and 1 point on a share nine times in ten, but another choice of orbitals often changes a share by 10 to 60% of itself, and typically moves a centre by 0.1 eV, or by 0.3 for an early metal's d and 0.7 for a metal's p."}, "notes": ["Our DFT code projects the states on free atoms' orbitals, made orthogonal by Löwdin's method, and our own script averages over energy, so counts and shares are approximate.", "A shell's centre is the mean energy of the middle 80% of its filled states, over all its element's atoms, and its marks are the means around their 10% and 90% points. Its count includes its share of the bonds, so a formally empty shell has one too.", "Energies are from the Fermi level, and states are counted down to −12 eV, or −17 for Sc 3d. A shell may have gaps between its marks, so its centre is a mean and needn't be a level. Weight in a distant band can pull a mark far out, and the centre too.", "Densities of states are of both spins, and are converged to about 5%, except beside narrow peaks and in dips. Those at the Fermi level are averaged over about 0.1 eV, so beside a steep edge they take in its tail.", "The rest of the states lies in shells that aren't named, such as most elements' outer s, or in no orbital, as between the atoms. Most metals' empty p shells aren't projected on, so their neighbours' counts and shares take in part of that weight.", "The empty d shell of Ca is projected on for the shares, and not for the counts.", "The d shells of Ca and Sc are wide enough to take in part of the neighbours' states, so their weight in the filled states and at the Fermi level can be too high."], "values": {"filled_shells": {"Sc 3d": {"electrons_per_atom": 1.8, "centre_eV": -0.92, "lower_mark_eV": -3.8, "upper_mark_eV": -0.1}, "Ag 4d": {"electrons_per_atom": 9.9, "centre_eV": -5.22, "lower_mark_eV": -5.7, "upper_mark_eV": -4.8}}, "states_at_the_fermi_level_per_eV_per_atom": 0.6, "mean_states_per_eV_per_atom_in_ranges_from_the_fermi_level": {"−1.5 to 0 eV": 0.55, "−0.3 to 0 eV": 0.76, "0 to 0.3 eV": 0.66, "0 to 1.5 eV": 1.23}, "shares_at_the_fermi_level_percent": {"Sc 3d": 40, "Ca 3d": 23, "Ag 4d": 2, "the rest": 35}, "states_at_the_fermi_level_per_eV_per_atom_of_its_element": {"Ca 3d": 0.34, "Sc 3d": 1.21, "Ag 4d": 0.026}}, "structure": {"cell": {"a": 7.656, "c": 4.453}, "sites": [["Ca", "4g", 0.1706, 0.6706, 0], ["Sc", "2b", 0, 0, 0.5], ["Ag", "4h", 0.3693, 0.8693, 0.5]], "relaxed_in": "r²SCAN", "starting_structure": "a calculated one from the Alexandria database"}, "ground_state": {"method": "r²SCAN", "program": "our DFT code", "energy_above_hull_meV_per_atom": 86, "magnetic_order": "none"}, "notes_on_the_results": {"notes": ["Within 1.5 eV of the Fermi level the density of states, per eV and atom and averaged over about 0.1 eV, is highest (1.71) at +0.60 eV. Within 1.5 eV of the Fermi level it is lowest (0.38) at −1.00 eV."]}, "run_times": {"this_property": ["Our DFT code, r²SCAN single point with density of states, 2 runs (10 atoms, 200 k-points, 1,215-point k-mesh for the density of states): 20 to 21 s each on 16 vCPUs (AMD EPYC).", "Of these, the runs added for the analysis of the shells (methods run: r²SCAN) used 5.6 vCPU-minutes.", "Of these, the runs added for the analysis of the Fermi level (methods run: r²SCAN) used 5.3 vCPU-minutes.", "A calculation may also rest on runs that weren't added for it."]}}